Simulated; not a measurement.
{"series": "Core levels after adsorption of HfF4 on hydroxylated crystalline oxides", "what_changes": "the oxide", "about": "These values are gathered from the members' own records, and the series may have further members that aren't given here. A pair of members is compared in the methods that have both. The methods disagree on it if two put it in opposite orders, each by more than any stated margin, and it's otherwise too close to tell if one is within that margin. Signs are counted likewise. A percentage is null where the mean size is within the margin. Agreement between methods doesn't show that they're right.", "quantities": [{"quantity": "Hf 4f7/2 binding energy from the clean face's vacuum level, in eV", "methods_and_checks": ["Plane-wave PAW DFT in VASP 6.6.1, as the difference of total energies with and without a core hole, corrected on a surface for the hole's periodic images. Each functional takes the same structure, which r²SCAN+rVV10 in our DFT code relaxed, mostly from a learned potential's proposal. Each element's binding energies are tied to one measured line, so the functionals' agreement on their size shows little, and it's their changes between members that test them. The runs have a frozen core, and on our test molecules r²SCAN's 2p shifts of Al, Si, P and S were on average 6 to 7% larger than all-electron PySCF's, by up to 0.6 eV, and some metals' were off by as large a share or more. A small shift whose initial- and final-state parts nearly cancel can be off by a larger one. A member with unlike atoms of an element gives the sort that its note names. Unless the quantity names an element, that atom can be of another element from one member to the next, as the one that binds comes first. Outside metals each face has its own zero, its vacuum level, so a change of binding energy between faces includes that of their potentials, and spectra wouldn't show it as it stands. Members can differ in their site and coverage, and their own records have the known errors."], "members": [{"member": "hydroxylated α-Al₂O₃(0001), with 15.3 bridging OH per nm²", "note": "4f7/2 of Hf in HfF4, bonded to 4 F, and to 3 O of the surface; its sort is unchecked against measurements", "r²SCAN": 20.85, "HSE06": 20.85, "PBEsol": 20.45}, {"member": "α-cristobalite SiO₂(101) with 4.9 single silanols per nm²", "note": "4f7/2 of Hf in HfF4, bonded to 4 F, and to 2 O of the surface; its sort is unchecked against measurements", "r²SCAN": 23.64, "HSE06": 23.69, "PBEsol": 23.22}, {"member": "hydroxylated anatase TiO₂(001), with 4.7 terminal OH per nm²", "note": "4f7/2 of Hf in HfF4, bonded to 4 F, and to 3 O of the surface; its sort is unchecked against measurements", "r²SCAN": 22.82, "HSE06": 22.91, "PBEsol": 22.34}, {"member": "hydroxylated monoclinic ZrO₂(-111), with 4.5 bridging OH per nm²", "note": "4f7/2 of Hf in HfF4, bonded to 4 F, and to 2 O of the surface; its sort is unchecked against measurements", "r²SCAN": 22.1, "HSE06": 22.14, "PBEsol": 21.7}, {"member": "hydroxylated monoclinic HfO₂(-111), with 2.3 terminal OH and 2.3 bridging OH per nm²", "note": "4f7/2 of Hf in HfF4, bonded to 4 F, and to 2 O of the surface; its sort is unchecked against measurements", "r²SCAN": 22.31, "HSE06": 22.35, "PBEsol": 21.91}], "agreement": {"margin": 0.1, "all methods": {"on_each_member's_sign": {"agree": 5, "disagree": 0}, "on_each_pair's_order": {"agree": 10, "disagree": 0}}, "HSE06 against r²SCAN": {"on_each_member's_sign": {"agree": 5, "disagree": 0}, "on_each_pair's_order": {"agree": 10, "disagree": 0}, "mean_difference": 0.044, "mean_absolute_difference_as_percent_of_the_mean_size": 0.2, "mean_absolute_difference_in_changes_between_members_as_percent_of_their_mean_size": 3.0}, "PBEsol against r²SCAN": {"on_each_member's_sign": {"agree": 5, "disagree": 0}, "on_each_pair's_order": {"agree": 10, "disagree": 0}, "mean_difference": -0.42, "mean_absolute_difference_as_percent_of_the_mean_size": 1.9, "mean_absolute_difference_in_changes_between_members_as_percent_of_their_mean_size": 2.9}}}, {"quantity": "shift from free HfF4's Hf bonded to 4 F, in eV", "methods_and_checks": ["Plane-wave PAW DFT in VASP 6.6.1, as the difference of total energies with and without a core hole, corrected on a surface for the hole's periodic images. Each functional takes the same structure, which r²SCAN+rVV10 in our DFT code relaxed, mostly from a learned potential's proposal. Each element's binding energies are tied to one measured line, so the functionals' agreement on their size shows little, and it's their changes between members that test them. The runs have a frozen core, and on our test molecules r²SCAN's 2p shifts of Al, Si, P and S were on average 6 to 7% larger than all-electron PySCF's, by up to 0.6 eV, and some metals' were off by as large a share or more. A small shift whose initial- and final-state parts nearly cancel can be off by a larger one. A member with unlike atoms of an element gives the sort that its note names. Unless the quantity names an element, that atom can be of another element from one member to the next, as the one that binds comes first. Outside metals each face has its own zero, its vacuum level, so a change of binding energy between faces includes that of their potentials, and spectra wouldn't show it as it stands. Members can differ in their site and coverage, and their own records have the known errors."], "members": [{"member": "hydroxylated α-Al₂O₃(0001), with 15.3 bridging OH per nm²", "note": "4f7/2 of Hf in HfF4, bonded to 4 F, and to 3 O of the surface; counted from free HfF4's Hf bonded to 4 F; its sort is unchecked against measurements", "r²SCAN": -4.36, "HSE06": -4.43, "PBEsol": -4.4}, {"member": "α-cristobalite SiO₂(101) with 4.9 single silanols per nm²", "note": "4f7/2 of Hf in HfF4, bonded to 4 F, and to 2 O of the surface; counted from free HfF4's Hf bonded to 4 F; its sort is unchecked against measurements", "r²SCAN": -1.57, "HSE06": -1.59, "PBEsol": -1.63}, {"member": "hydroxylated anatase TiO₂(001), with 4.7 terminal OH per nm²", "note": "4f7/2 of Hf in HfF4, bonded to 4 F, and to 3 O of the surface; counted from free HfF4's Hf bonded to 4 F; its sort is unchecked against measurements", "r²SCAN": -2.39, "HSE06": -2.37, "PBEsol": -2.52}, {"member": "hydroxylated monoclinic ZrO₂(-111), with 4.5 bridging OH per nm²", "note": "4f7/2 of Hf in HfF4, bonded to 4 F, and to 2 O of the surface; counted from free HfF4's Hf bonded to 4 F; its sort is unchecked against measurements", "r²SCAN": -3.11, "HSE06": -3.13, "PBEsol": -3.16}, {"member": "hydroxylated monoclinic HfO₂(-111), with 2.3 terminal OH and 2.3 bridging OH per nm²", "note": "4f7/2 of Hf in HfF4, bonded to 4 F, and to 2 O of the surface; counted from free HfF4's Hf bonded to 4 F; its sort is unchecked against measurements", "r²SCAN": -2.9, "HSE06": -2.93, "PBEsol": -2.95}], "agreement": {"margin": 0.1, "all methods": {"on_each_member's_sign": {"agree": 5, "disagree": 0}, "on_each_pair's_order": {"agree": 10, "disagree": 0}}, "HSE06 against r²SCAN": {"on_each_member's_sign": {"agree": 5, "disagree": 0}, "on_each_pair's_order": {"agree": 10, "disagree": 0}, "mean_difference": -0.024, "mean_absolute_difference_as_percent_of_the_mean_size": 1.1, "mean_absolute_difference_in_changes_between_members_as_percent_of_their_mean_size": 3.0}, "PBEsol against r²SCAN": {"on_each_member's_sign": {"agree": 5, "disagree": 0}, "on_each_pair's_order": {"agree": 10, "disagree": 0}, "mean_difference": -0.066, "mean_absolute_difference_as_percent_of_the_mean_size": 2.3, "mean_absolute_difference_in_changes_between_members_as_percent_of_their_mean_size": 3.0}}}, {"quantity": "F 1s binding energy from the clean face's vacuum level, in eV", "methods_and_checks": ["Plane-wave PAW DFT in VASP 6.6.1, as the difference of total energies with and without a core hole, corrected on a surface for the hole's periodic images. Each functional takes the same structure, which r²SCAN+rVV10 in our DFT code relaxed, mostly from a learned potential's proposal. Each element's binding energies are tied to one measured line, so the functionals' agreement on their size shows little, and it's their changes between members that test them. The runs have a frozen core, and on our test molecules r²SCAN's 2p shifts of Al, Si, P and S were on average 6 to 7% larger than all-electron PySCF's, by up to 0.6 eV, and some metals' were off by as large a share or more. A small shift whose initial- and final-state parts nearly cancel can be off by a larger one. A member with unlike atoms of an element gives the sort that its note names. Unless the quantity names an element, that atom can be of another element from one member to the next, as the one that binds comes first. Outside metals each face has its own zero, its vacuum level, so a change of binding energy between faces includes that of their potentials, and spectra wouldn't show it as it stands. Members can differ in their site and coverage, and their own records have the known errors."], "members": [{"member": "hydroxylated α-Al₂O₃(0001), with 15.3 bridging OH per nm²", "note": "1s of F in HfF4, bonded to Hf; the mean of 1 at 687.51 and 3 at 688.23 in r²SCAN; its sort is unchecked against measurements", "r²SCAN": 688.05, "HSE06": 687.95, "PBEsol": 688.1}, {"member": "α-cristobalite SiO₂(101) with 4.9 single silanols per nm²", "note": "1s of F in HfF4, bonded to Hf; its sort is unchecked against measurements", "r²SCAN": 690.95, "HSE06": 690.91, "PBEsol": 690.96}, {"member": "hydroxylated anatase TiO₂(001), with 4.7 terminal OH per nm²", "note": "1s of F in HfF4, bonded to Hf, and to Ti of the surface; its sort is unchecked against measurements", "r²SCAN": 690.4, "HSE06": 690.43, "PBEsol": 690.31}, {"member": "hydroxylated monoclinic ZrO₂(-111), with 4.5 bridging OH per nm²", "note": "1s of F in HfF4, bonded to Hf, and to Zr of the surface; its sort is unchecked against measurements", "r²SCAN": 690.18, "HSE06": 690.15, "PBEsol": 690.15}, {"member": "hydroxylated monoclinic HfO₂(-111), with 2.3 terminal OH and 2.3 bridging OH per nm²", "note": "1s of F in HfF4, bonded to Hf, and to Hf of the surface; its sort is unchecked against measurements", "r²SCAN": 690.55, "HSE06": 690.51, "PBEsol": 690.5}], "agreement": {"margin": 0.1, "all methods": {"on_each_member's_sign": {"agree": 5, "disagree": 0}, "on_each_pair's_order": {"agree": 9, "disagree": 0, "too_close_to_tell": 1}}, "HSE06 against r²SCAN": {"on_each_member's_sign": {"agree": 5, "disagree": 0}, "on_each_pair's_order": {"agree": 9, "disagree": 0, "too_close_to_tell": 1}, "mean_difference": -0.036, "mean_absolute_difference_as_percent_of_the_mean_size": 0.0, "mean_absolute_difference_in_changes_between_members_as_percent_of_their_mean_size": 4.4}, "PBEsol against r²SCAN": {"on_each_member's_sign": {"agree": 5, "disagree": 0}, "on_each_pair's_order": {"agree": 10, "disagree": 0}, "mean_difference": -0.022, "mean_absolute_difference_as_percent_of_the_mean_size": 0.0, "mean_absolute_difference_in_changes_between_members_as_percent_of_their_mean_size": 5.5}}}, {"quantity": "shift from free HfF4's F bonded to Hf, in eV", "methods_and_checks": ["Plane-wave PAW DFT in VASP 6.6.1, as the difference of total energies with and without a core hole, corrected on a surface for the hole's periodic images. Each functional takes the same structure, which r²SCAN+rVV10 in our DFT code relaxed, mostly from a learned potential's proposal. Each element's binding energies are tied to one measured line, so the functionals' agreement on their size shows little, and it's their changes between members that test them. The runs have a frozen core, and on our test molecules r²SCAN's 2p shifts of Al, Si, P and S were on average 6 to 7% larger than all-electron PySCF's, by up to 0.6 eV, and some metals' were off by as large a share or more. A small shift whose initial- and final-state parts nearly cancel can be off by a larger one. A member with unlike atoms of an element gives the sort that its note names. Unless the quantity names an element, that atom can be of another element from one member to the next, as the one that binds comes first. Outside metals each face has its own zero, its vacuum level, so a change of binding energy between faces includes that of their potentials, and spectra wouldn't show it as it stands. Members can differ in their site and coverage, and their own records have the known errors."], "members": [{"member": "hydroxylated α-Al₂O₃(0001), with 15.3 bridging OH per nm²", "note": "1s of F in HfF4, bonded to Hf; the mean of 1 at -5.08 and 3 at -4.37 in r²SCAN; counted from free HfF4's F bonded to Hf; its sort is unchecked against measurements", "r²SCAN": -4.55, "HSE06": -4.64, "PBEsol": -4.52}, {"member": "α-cristobalite SiO₂(101) with 4.9 single silanols per nm²", "note": "1s of F in HfF4, bonded to Hf; counted from free HfF4's F bonded to Hf; its sort is unchecked against measurements", "r²SCAN": -1.65, "HSE06": -1.69, "PBEsol": -1.66}, {"member": "hydroxylated anatase TiO₂(001), with 4.7 terminal OH per nm²", "note": "1s of F in HfF4, bonded to Hf, and to Ti of the surface; counted from free HfF4's F bonded to Hf; its sort is unchecked against measurements", "r²SCAN": -2.2, "HSE06": -2.17, "PBEsol": -2.31}, {"member": "hydroxylated monoclinic ZrO₂(-111), with 4.5 bridging OH per nm²", "note": "1s of F in HfF4, bonded to Hf, and to Zr of the surface; counted from free HfF4's F bonded to Hf; its sort is unchecked against measurements", "r²SCAN": -2.42, "HSE06": -2.45, "PBEsol": -2.47}, {"member": "hydroxylated monoclinic HfO₂(-111), with 2.3 terminal OH and 2.3 bridging OH per nm²", "note": "1s of F in HfF4, bonded to Hf, and to Hf of the surface; counted from free HfF4's F bonded to Hf; its sort is unchecked against measurements", "r²SCAN": -2.05, "HSE06": -2.08, "PBEsol": -2.12}], "agreement": {"margin": 0.1, "all methods": {"on_each_member's_sign": {"agree": 5, "disagree": 0}, "on_each_pair's_order": {"agree": 9, "disagree": 0, "too_close_to_tell": 1}}, "HSE06 against r²SCAN": {"on_each_member's_sign": {"agree": 5, "disagree": 0}, "on_each_pair's_order": {"agree": 9, "disagree": 0, "too_close_to_tell": 1}, "mean_difference": -0.032, "mean_absolute_difference_as_percent_of_the_mean_size": 1.7, "mean_absolute_difference_in_changes_between_members_as_percent_of_their_mean_size": 4.1}, "PBEsol against r²SCAN": {"on_each_member's_sign": {"agree": 5, "disagree": 0}, "on_each_pair's_order": {"agree": 10, "disagree": 0}, "mean_difference": -0.042, "mean_absolute_difference_as_percent_of_the_mean_size": 2.1, "mean_absolute_difference_in_changes_between_members_as_percent_of_their_mean_size": 5.5}}}, {"quantity": "shift from the substrate's own line, of a surface atom that the species has changed, in eV", "methods_and_checks": ["Plane-wave PAW DFT in VASP 6.6.1, as the difference of total energies with and without a core hole, corrected on a surface for the hole's periodic images. Each functional takes the same structure, which r²SCAN+rVV10 in our DFT code relaxed, mostly from a learned potential's proposal. Each element's binding energies are tied to one measured line, so the functionals' agreement on their size shows little, and it's their changes between members that test them. The runs have a frozen core, and on our test molecules r²SCAN's 2p shifts of Al, Si, P and S were on average 6 to 7% larger than all-electron PySCF's, by up to 0.6 eV, and some metals' were off by as large a share or more. A small shift whose initial- and final-state parts nearly cancel can be off by a larger one. A member with unlike atoms of an element gives the sort that its note names. Unless the quantity names an element, that atom can be of another element from one member to the next, as the one that binds comes first. Outside metals each face has its own zero, its vacuum level, so a change of binding energy between faces includes that of their potentials, and spectra wouldn't show it as it stands. Members can differ in their site and coverage, and their own records have the known errors."], "members": [{"member": "hydroxylated α-Al₂O₃(0001), with 15.3 bridging OH per nm²", "note": "1s of surface O bonded to H and 2 Al, and to Hf of the species; its sort is unchecked against measurements", "r²SCAN": 1.71, "HSE06": 1.74, "PBEsol": 1.57}, {"member": "α-cristobalite SiO₂(101) with 4.9 single silanols per nm²", "note": "1s of surface O bonded to H and Si, and to Hf of the species; its sort is unchecked against measurements", "r²SCAN": 1.73, "HSE06": 1.75, "PBEsol": 1.66}, {"member": "hydroxylated anatase TiO₂(001), with 4.7 terminal OH per nm²", "note": "2p3/2 of surface Ti bonded to 5 O, and to F of the species; its sort is unchecked against measurements", "r²SCAN": 0.04, "HSE06": 0.02, "PBEsol": 0.02}, {"member": "hydroxylated monoclinic ZrO₂(-111), with 4.5 bridging OH per nm²", "note": "3d5/2 of surface Zr bonded to 6 O, and to F of the species; its sort is unchecked against measurements", "r²SCAN": 0.09, "HSE06": 0.1, "PBEsol": 0.1}, {"member": "hydroxylated monoclinic HfO₂(-111), with 2.3 terminal OH and 2.3 bridging OH per nm²", "note": "4f7/2 of surface Hf bonded to 6 O, and to F of the species; its sort is unchecked against measurements", "r²SCAN": 0.26, "HSE06": 0.28, "PBEsol": 0.25}], "agreement": {"margin": 0.1, "all methods": {"on_each_member's_sign": {"agree": 3, "disagree": 0, "too_close_to_tell": 2}, "on_each_pair's_order": {"agree": 8, "disagree": 0, "too_close_to_tell": 2}}, "HSE06 against r²SCAN": {"on_each_member's_sign": {"agree": 3, "disagree": 0, "too_close_to_tell": 2}, "on_each_pair's_order": {"agree": 8, "disagree": 0, "too_close_to_tell": 2}, "mean_difference": 0.012, "mean_absolute_difference_as_percent_of_the_mean_size": 2.6, "mean_absolute_difference_in_changes_between_members_as_percent_of_their_mean_size": 2.2}, "PBEsol against r²SCAN": {"on_each_member's_sign": {"agree": 3, "disagree": 0, "too_close_to_tell": 2}, "on_each_pair's_order": {"agree": 8, "disagree": 0, "too_close_to_tell": 2}, "mean_difference": -0.046, "mean_absolute_difference_as_percent_of_the_mean_size": 6.5, "mean_absolute_difference_in_changes_between_members_as_percent_of_their_mean_size": 7.2}}}]}